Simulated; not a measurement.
{"series": "CH3CCH*, on the clean faces of conductors", "what_changes": "the face", "about": "These values are gathered from the members' own records, and the series may have further members that aren't given here. A pair of members is compared in the methods that have both. The methods disagree on it if two put it in opposite orders, each by more than any stated margin, and it's otherwise too close to tell if one is within that margin. Signs are counted likewise. A percentage is null where the mean size is within the margin. Agreement between methods doesn't show that they're right.", "quantities": [{"quantity": "the energy of CH3CCH(g) → CH3CCH*, in eV", "methods_and_checks": ["Plane-wave PAW DFT. rev-vdW-DF2 made the structures and vibrations, from starts that learned potentials proposed, and r²SCAN+rVV10, optB88-vdW and RPBE are single points on those structures. optB88-vdW is close kin to rev-vdW-DF2, so their agreement shows little, and RPBE has no dispersion, so it binds large fragments too weakly. A star marks what is adsorbed. Each fragment is alone in its cell on a clean face, where a film that grows is crowded and rough. Energies are electronic, with no zero-point energy unless they say so. Against 9 binding energies of H, O and small molecules on Ru, Rh and Ir, derived from measurements, the mean absolute error was 0.33 eV (29% of the mean size) in rev-vdW-DF2, 0.49 (43%) in r²SCAN+rVV10, 0.33 (29%) in optB88-vdW and 0.29 (25%) in RPBE. In rev-vdW-DF2, all of them were too strong. RPBE's error is mostly that of NH₃ and two alkanes, which it binds too weakly or not at all. In rev-vdW-DF2, 7 differences between them of over 0.2 eV (0.61 on average) were 25% off, and 100% had the right sign. So rev-vdW-DF2 missed our pass mark (0.2 eV and 25%, with differences under 50% off and 85% right in sign). Trends between faces are barely tested. No measured case had a halogen, a precursor or a large ligand, or was on Mo or a compound."], "members": [{"member": "Al₃Sc(111)", "rev-vdW-DF2": -2.22, "r²SCAN+rVV10": -2.37, "optB88-vdW": -2.24, "RPBE": -1.42}, {"member": "Al₃Ta(110)", "rev-vdW-DF2": -1.68, "r²SCAN+rVV10": -1.75, "optB88-vdW": -1.67, "RPBE": -0.94}, {"member": "Al₃Ti(110)", "rev-vdW-DF2": -2.07, "r²SCAN+rVV10": -2.17, "optB88-vdW": -2.03, "RPBE": -1.09}, {"member": "C49-TiSi₂(021)", "rev-vdW-DF2": -2.24, "r²SCAN+rVV10": -2.43, "optB88-vdW": -2.18, "RPBE": -1.4}, {"member": "C54-TiSi₂(111)", "rev-vdW-DF2": -2.35, "r²SCAN+rVV10": -2.47, "optB88-vdW": -2.33, "RPBE": -1.55}, {"member": "C54-TiSi₂(131)", "rev-vdW-DF2": -2.79, "r²SCAN+rVV10": -2.98, "optB88-vdW": -2.75, "RPBE": -1.95}, {"member": "Co(0001)", "rev-vdW-DF2": -2.81, "r²SCAN+rVV10": -2.99, "optB88-vdW": -2.65, "RPBE": -1.75}, {"member": "CoAl(110)", "rev-vdW-DF2": -2.92, "r²SCAN+rVV10": -3.32, "optB88-vdW": -2.78, "RPBE": -1.99}, {"member": "CoSi₂(110)", "rev-vdW-DF2": -2.52, "r²SCAN+rVV10": -2.87, "optB88-vdW": -2.44, "RPBE": -1.69}, {"member": "CoSi₂(111)", "rev-vdW-DF2": -2.36, "r²SCAN+rVV10": -2.69, "optB88-vdW": -2.28, "RPBE": -1.51}, {"member": "CsCl-type RuSi(110)", "rev-vdW-DF2": -1.78, "r²SCAN+rVV10": -1.89, "optB88-vdW": -1.69, "RPBE": -0.84}, {"member": "Cu(111)", "rev-vdW-DF2": -1.36, "r²SCAN+rVV10": -1.79, "optB88-vdW": -1.25, "RPBE": -0.47}, {"member": "D0₂₃-ZrAl₃(110)", "rev-vdW-DF2": -2.37, "r²SCAN+rVV10": -2.59, "optB88-vdW": -2.33, "RPBE": -1.5}, {"member": "HfN(100)", "rev-vdW-DF2": -1.65, "r²SCAN+rVV10": -2.1, "optB88-vdW": -1.84, "RPBE": -1.19}, {"member": "Ir(100)", "rev-vdW-DF2": -3.7, "r²SCAN+rVV10": -4.03, "optB88-vdW": -3.55, "RPBE": -2.73}, {"member": "Ir(111)", "rev-vdW-DF2": -3.05, "r²SCAN+rVV10": -3.38, "optB88-vdW": -2.91, "RPBE": -2.09}, {"member": "IrAl(110)", "rev-vdW-DF2": -2.69, "r²SCAN+rVV10": -3.02, "optB88-vdW": -2.55, "RPBE": -1.82}, {"member": "IrSi(011)", "rev-vdW-DF2": -2.16, "r²SCAN+rVV10": -2.55, "optB88-vdW": -1.98, "RPBE": -1.3}, {"member": "MnP-type RhSi(011)", "rev-vdW-DF2": -2.09, "r²SCAN+rVV10": -2.29, "optB88-vdW": -2.06, "RPBE": -1.3}, {"member": "Mo(110)", "rev-vdW-DF2": -4.03, "r²SCAN+rVV10": -4.36, "optB88-vdW": -3.89, "RPBE": -3.09}, {"member": "Mo(111)", "rev-vdW-DF2": -3.19, "r²SCAN+rVV10": -3.5, "optB88-vdW": -2.95, "RPBE": -2.04}, {"member": "Mo(321)", "rev-vdW-DF2": -3.73, "r²SCAN+rVV10": -4.06, "optB88-vdW": -3.59, "RPBE": -2.83}, {"member": "Mo₃Si(110)", "rev-vdW-DF2": -2.22, "r²SCAN+rVV10": -2.3, "optB88-vdW": -2.14, "RPBE": -1.38}, {"member": "Mo₅Si₃(110)", "rev-vdW-DF2": -2.66, "r²SCAN+rVV10": -2.87, "optB88-vdW": -2.61, "RPBE": -1.8}, {"member": "NbSi₂(10-12)", "rev-vdW-DF2": -2.55, "r²SCAN+rVV10": -2.81, "optB88-vdW": -2.5, "RPBE": -1.76}, {"member": "Ni(111)", "rev-vdW-DF2": -2.71, "r²SCAN+rVV10": -2.86, "optB88-vdW": -2.56, "RPBE": -1.68}, {"member": "NiAl(100)", "rev-vdW-DF2": -2.89, "r²SCAN+rVV10": -2.96, "optB88-vdW": -2.94, "RPBE": -2.15}, {"member": "NiAl(110)", "rev-vdW-DF2": -2.01, "r²SCAN+rVV10": -2.29, "optB88-vdW": -1.94, "RPBE": -1.13}, {"member": "NiSi₂(111)", "rev-vdW-DF2": -1.8, "r²SCAN+rVV10": -2.0, "optB88-vdW": -1.76, "RPBE": -0.96}, {"member": "Ni₂Al₃(10-11)", "rev-vdW-DF2": -2.66, "r²SCAN+rVV10": -2.8, "optB88-vdW": -2.72, "RPBE": -1.87}, {"member": "PtSi(011)", "rev-vdW-DF2": -2.24, "r²SCAN+rVV10": -2.55, "optB88-vdW": -2.22, "RPBE": -1.69}, {"member": "Rh(100)", "rev-vdW-DF2": -3.3, "r²SCAN+rVV10": -3.62, "optB88-vdW": -3.17, "RPBE": -2.31}, {"member": "Rh(111)", "rev-vdW-DF2": -2.83, "r²SCAN+rVV10": -3.13, "optB88-vdW": -2.71, "RPBE": -1.86}, {"member": "Rh(211)", "rev-vdW-DF2": -3.1, "r²SCAN+rVV10": -3.47, "optB88-vdW": -2.95, "RPBE": -1.93}, {"member": "RhAl(110)", "rev-vdW-DF2": -2.31, "r²SCAN+rVV10": -2.59, "optB88-vdW": -2.2, "RPBE": -1.45}, {"member": "Ru(0001)", "rev-vdW-DF2": -3.1, "r²SCAN+rVV10": -3.38, "optB88-vdW": -2.91, "RPBE": -2.11}, {"member": "Ru(10-11)", "rev-vdW-DF2": -3.31, "r²SCAN+rVV10": -3.63, "optB88-vdW": -3.14, "RPBE": -2.32}, {"member": "Ru(10-15)", "rev-vdW-DF2": -3.24, "r²SCAN+rVV10": -3.56, "optB88-vdW": -3.03, "RPBE": -2.19}, {"member": "RuAl(100)", "note": "It had the program's warning on its electronic state: density in vacuum.", "rev-vdW-DF2": -1.65, "r²SCAN+rVV10": -1.53, "optB88-vdW": -1.75, "RPBE": -1.16}, {"member": "RuAl(110)", "rev-vdW-DF2": -3.05, "r²SCAN+rVV10": -3.35, "optB88-vdW": -2.9, "RPBE": -2.11}, {"member": "ScSi(010)", "rev-vdW-DF2": -1.83, "r²SCAN+rVV10": -1.89, "optB88-vdW": -1.8, "RPBE": -0.95}, {"member": "TaSi₂(10-12)", "rev-vdW-DF2": -2.51, "r²SCAN+rVV10": -2.71, "optB88-vdW": -2.46, "RPBE": -1.66}, {"member": "TiN(100)", "rev-vdW-DF2": -0.63, "r²SCAN+rVV10": -0.77, "optB88-vdW": -0.61, "RPBE": 0.21}, {"member": "Ti₅Si₃(0001)", "note": "It has no spin in r²SCAN+rVV10, which would make the slab a stronger magnet. Its energy includes rev-vdW-DF2's change with spin less the clean slab's, of -0.01 eV. It had the program's warning on its electronic state: unconfirmed state.", "rev-vdW-DF2": -4.32, "r²SCAN+rVV10": -4.57, "optB88-vdW": -4.18, "RPBE": -3.19}, {"member": "W(110)", "rev-vdW-DF2": -4.42, "r²SCAN+rVV10": -4.91, "optB88-vdW": -4.23, "RPBE": -3.52}, {"member": "hexagonal MoSi₂(10-11)", "rev-vdW-DF2": -2.63, "r²SCAN+rVV10": -2.85, "optB88-vdW": -2.57, "RPBE": -1.71}, {"member": "tetragonal MoSi₂(110)", "rev-vdW-DF2": -2.97, "r²SCAN+rVV10": -3.16, "optB88-vdW": -2.89, "RPBE": -2.05}, {"member": "tetragonal MoSi₂(112)", "rev-vdW-DF2": -2.16, "r²SCAN+rVV10": -2.33, "optB88-vdW": -2.12, "RPBE": -1.28}, {"member": "β-Mo₂N(001)", "rev-vdW-DF2": -2.8, "r²SCAN+rVV10": -3.0, "optB88-vdW": -2.68, "RPBE": -1.62}, {"member": "γ-TiAl(110)", "rev-vdW-DF2": -2.48, "r²SCAN+rVV10": -2.64, "optB88-vdW": -2.43, "RPBE": -1.51}, {"member": "δ-Ni₂Si(100)", "rev-vdW-DF2": -1.98, "r²SCAN+rVV10": -2.25, "optB88-vdW": -1.88, "RPBE": -1.13}, {"member": "ε-TaN(10-11)", "rev-vdW-DF2": -3.53, "r²SCAN+rVV10": -3.88, "optB88-vdW": -3.49, "RPBE": -2.45}, {"member": "η₂-CuAl(001)", "rev-vdW-DF2": -1.94, "r²SCAN+rVV10": -1.94, "optB88-vdW": -2.07, "RPBE": -1.35}, {"member": "θ-CuAl₂(001)", "rev-vdW-DF2": -2.21, "r²SCAN+rVV10": -2.45, "optB88-vdW": -2.25, "RPBE": -1.58}, {"member": "θ-CuAl₂(101)", "rev-vdW-DF2": -1.93, "r²SCAN+rVV10": -2.13, "optB88-vdW": -1.95, "RPBE": -1.22}], "agreement": {"margin": 0.05, "all methods but RPBE": {"on_each_member's_sign": {"agree": 55, "disagree": 0}, "on_each_pair's_order": {"agree": 1327, "disagree": 36, "too_close_to_tell": 122}}, "all methods": {"on_each_member's_sign": {"agree": 54, "disagree": 1}, "on_each_pair's_order": {"agree": 1289, "disagree": 77, "too_close_to_tell": 119}}, "r²SCAN+rVV10 against rev-vdW-DF2": {"on_each_member's_sign": {"agree": 55, "disagree": 0}, "on_each_pair's_order": {"agree": 1368, "disagree": 16, "too_close_to_tell": 101}, "mean_difference": -0.237, "mean_absolute_difference_as_percent_of_the_mean_size": 9.4, "mean_absolute_difference_in_changes_between_members_as_percent_of_their_mean_size": 16.3}, "optB88-vdW against rev-vdW-DF2": {"on_each_member's_sign": {"agree": 55, "disagree": 0}, "on_each_pair's_order": {"agree": 1378, "disagree": 7, "too_close_to_tell": 100}, "mean_difference": 0.0733, "mean_absolute_difference_as_percent_of_the_mean_size": 3.7, "mean_absolute_difference_in_changes_between_members_as_percent_of_their_mean_size": 11.7}, "RPBE against rev-vdW-DF2": {"on_each_member's_sign": {"agree": 54, "disagree": 1}, "on_each_pair's_order": {"agree": 1335, "disagree": 44, "too_close_to_tell": 106}, "mean_difference": 0.879, "mean_absolute_difference_as_percent_of_the_mean_size": 34.1, "mean_absolute_difference_in_changes_between_members_as_percent_of_their_mean_size": 20.3}}}]}